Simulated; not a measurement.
{"formula": "HoOsB4", "space_group": "Pbam", "property": "electric field gradients and quadrupole couplings", "method": {"name": "r²SCAN", "program": "our DFT code", "known_error": "These runs use's own PAW data, which differ from the ground state's."}, "notes": ["The gradients are for atoms at rest. Vzz is the tensor's principal value of largest size. A coupling is the size of eQVzz/h, for the isotope's tabulated quadrupole moment Q (Stone, IAEA, INDC(NDS)-0833, 2021). A site's number counts its element's sites in the structure's order.", "Spin–orbit coupling is left out, which can move the gradients at and beside Os. In our tests it moved some heavy elements' by next to nothing, and Bi's in Bi₂Se₃ by over half.", "We haven't compared a gradient at Os with measurement, so the known error doesn't cover it.", "In our tests on five metals of lanthanides with 4f in the core, each relaxed in both codes, our DFT code's and VASP's gradients at atoms other than the lanthanide and Pt differed by up to a quarter, and small ones and their asymmetries by more.", "Any hyperfine field from the 4f moments of Ho is left out.", "The remaining notes are on the crystal's structure and ground state.", "Ho is calculated as trivalent, with its 4f electrons held in the core, so their moment and levels are left out. Its PAW file is pslibrary's, regenerated with an added f projector that was set by agreement with VASP.", "The ground state's values with spin–orbit coupling are our DFT code's without it, plus the changes that VASP finds in r²SCAN, since our DFT code can't add it with our PAW files that hold 4f electrons in the core."], "caution": "Some of these results are doubtful; see the notes after them.", "values": {"sites": {"Ho": {"Vzz_1e21_V_per_m2": null}, "Os": {"Vzz_1e21_V_per_m2": 6.84, "asymmetry": 0.54, "Vzz_axis": "along c", "isotope": "189Os", "quadrupole_coupling_size_MHz": 142, "highest_NQR_line_MHz": 74.4}, "B1": {"Vzz_1e21_V_per_m2": -0.78, "asymmetry": 0.22, "isotope": "11B", "quadrupole_coupling_size_MHz": 0.765, "highest_NQR_line_MHz": 0.386}, "B2": {"Vzz_1e21_V_per_m2": 1.02, "asymmetry": 0.37, "isotope": "11B", "quadrupole_coupling_size_MHz": 1.0, "highest_NQR_line_MHz": 0.511}, "B3": {"Vzz_1e21_V_per_m2": -0.83, "asymmetry": 0.42, "isotope": "11B", "quadrupole_coupling_size_MHz": 0.811, "highest_NQR_line_MHz": 0.417}, "B4": {"Vzz_1e21_V_per_m2": -0.66, "asymmetry": 0.9, "isotope": "11B", "quadrupole_coupling_size_MHz": 0.647, "highest_NQR_line_MHz": 0.364}}}, "structure": {"cell": {"a": 5.937, "b": 11.486, "c": 3.554}, "sites": [["Ho", "4g", 0.1283, 0.1501, 0], ["Os", "4g", 0.1412, 0.4064, 0], ["B", "4h", 0.0247, 0.6914, 0.5], ["B", "4h", 0.1125, 0.5468, 0.5], ["B", "4h", 0.1363, 0.9701, 0.5], ["B", "4h", 0.2105, 0.8143, 0.5]], "relaxed_in": "r²SCAN", "starting_structure": "a calculated one from the Materials Project"}, "ground_state": {"method": "r²SCAN", "program": "our DFT code", "energy_above_hull_meV_per_atom": 0, "magnetic_order_without_4f_moments": "none"}, "notes_on_the_results": {"notes": ["In 10²¹ V/m², Vzz comes out as +7.78 (asymmetry 0.35) at Ho. That isn't given as a value, since the 4f electrons are frozen as a round shell, which leaves out their own gradient.", "By Löwdin's projections in our DFT code, Os's d orbitals hold 6.78 electrons, and dxy + dx²−y² − (dxz + dyz)/2 − dz² is +0.26, with z along the axis of Vzz. These counts move charge from anions to cations, so they compare only between sites with like neighbours, and to about 0.03 electron. A positive imbalance makes Vzz more positive, but uneven p orbitals, which aren't counted, often outweigh it.", "At B1, B2, B3 and B4, a coarser mesh of k-points may change the gradient by up to a quarter, or by 0.04 × 10²¹ V/m² where it is small.", "Where the asymmetry is near 1, Vzz's sign and axis say little."]}, "run_times": {"this_property": ["Our DFT code, r²SCAN single point with electric field gradients (24 atoms, 810 k-points): 2.8 min on 4 vCPUs (Intel Xeon).", "Our DFT code, r²SCAN single point with electric field gradients on a coarser k-mesh as a check (24 atoms, 360 k-points): 60 s on 4 vCPUs (Intel Xeon).", "Our DFT code, r²SCAN single point (24 atoms, 360 k-points): 20 s on 16 vCPUs (AMD EPYC).", "Together these used 20 vCPU-minutes."]}}